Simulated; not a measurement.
{"formula": "Y4RuIn2", "space_group": "C2/m", "property": "magnetic ground state among collinear orders", "method": {"name": "r²SCAN", "program": "dft", "known_error": "On metals with no moment on V to Ni or in an f shell in our tests, it told rightly whether a magnet has a net moment or is an antiferromagnet in 4 of 7, gave moments to 7 of 18 that have no magnetic order, and made weak magnets' moments several times too large. Its competing phases and elements may have used any of our builds. Put on one zero, their energies agreed within 0.13 meV per atom in nine of ten, but about one magnetic run in fifty ended in another state."}, "values": {"magnetic_order": "none", "kind_of_order_is_decided_in_this_method": true, "net_moment_μB_per_formula_unit": 0.0}, "structure": {"cell": {"a": 11.268, "b": 4.705, "c": 8.707, "beta": 125.39}, "sites": [["Y", "4i", 0.0717, 0, 0.355], ["Y", "4i", 0.3304, 0, 0.9401], ["Ru", "2a", 0, 0, 0], ["In", "4i", 0.3446, 0, 0.3275]], "relaxed_in": "r²SCAN", "starting_structure": "a calculated one from the Alexandria database"}, "ground_state": {"method": "r²SCAN", "program": "dft", "energy_above_hull_meV_per_atom": 48}, "notes_on_the_results": {"notes": ["No lower state came from starting with parallel spins. The first, coarse run had moments, which died in the relaxation."]}}